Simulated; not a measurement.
{"formula": "V5Mn4Co", "space_group": "P4/mmm", "property": "optical response and colour of a metal", "method": {"name": "r²SCAN", "program": "dft", "known_error": "In our tests on 21 metals, its reflectance near 633 nm missed the measured one by 4 percentage points in the median, but by 19 to 28 in copper, TiN and AuAl₂, and in an earlier test by 38 in VN."}, "notes": ["The spectrum is that of independent particles, without local fields or spin–orbit coupling. The free electrons' damping isn't calculated, but taken as 0.1 eV. The transitions between bands are smeared by 0.1 eV, and their lifetimes, which would smooth peaks and dips, are left out.", "A reflectance is a flat surface's at normal incidence, and the colour is that of its mirror reflection in daylight. They and ε are means over polarisations. The film is free-standing and has that mean ε, and the sunlight is AM1.5G. The sphere is far smaller than the wavelength, and a value for a range is a mean over photon energy. The dip is the lowest clear local minimum from 390 to 750 nm, and its place is only rough.", "These are the figures of the magnetic order that is given, and can change much with that order. The plasma energy and colour can be far off if the moments are false.", "The lowest plasmon is taken as the first energy at which ε₁ rises through zero with an ε₂ under 2, or under 5 if that zero is sharp. The strongest peak of energy loss can lie far higher. Over 8 eV ε₁ often grazes zero, so the plasmon can be many eV wide, and another zero could have counted. Its energy hasn't been tested against measurement.", "The remaining notes are on the crystal's structure and ground state.", "r²SCAN puts the magnetic metals Cr, Fe and Co too low in energy beside many of their compounds, so one that has been made can seem unstable, most of all where that element is among its competing phases.", "r²SCAN can give a metal moments that are too large, or that the real one lacks, and can choose the wrong order.", "r²SCAN's large moments on V made several metals' volumes over 5% too large in our tests."], "structure": {"cell": {"a": 2.966, "c": 14.626}, "sites": [["V", "1a", 0, 0, 0], ["V", "2g", 0, 0, 0.2031], ["V", "2g", 0, 0, 0.4049], ["Mn", "2h", 0.5, 0.5, 0.1013], ["Mn", "2h", 0.5, 0.5, 0.303], ["Co", "1d", 0.5, 0.5, 0.5]], "relaxed_in": "r²SCAN", "starting_structure": "a calculated one from the Alexandria database"}, "values": {"unscreened_plasma_energy_of_free_electrons_eV": 3.5, "least_unscreened_plasma_energy_over_polarisations_eV": 2.6, "polarisation_of_plasmon_and_onset": "across c", "lowest_plasmon_eV": 15.85, "interband_onset_eV": null, "reflectance_percent": {"450 nm": 52, "550 nm": 50, "633 nm": 50, "650 nm": 51}, "permittivity_at_633_nm": {"ε1": 6.7, "ε2": 20}, "dip_in_reflectance": {"wavelength_nm": 580, "reflectance_percent": 49}, "interband_ε2": {"0.5 eV": 67, "0.75 eV": 42, "1 eV": 33, "1.25 eV": 27, "1.5 eV": 25, "2 eV": 20, "3 eV": 24, "5 eV": 9.3}, "colour_CIELAB": {"L*": 76, "a*": 0, "b*": -2, "C*": 2}, "sunlight_absorbed_by_an_opaque_piece_percent": 44, "daylight_through_a_10_nm_film_percent": 21, "width_of_hyperbolic_range_eV": 0.0, "absorption_of_a_small_sphere_in_water_um2_per_um3": {"400 to 700 nm": 9.4, "700 to 1350 nm": 5.0}, "mean_interband_ε2_from_800_to_2500_nm": 36}, "ground_state": {"method": "r²SCAN", "program": "dft", "energy_above_hull_meV_per_atom": 36, "magnetic_order": "ferrimagnetic"}, "notes_on_the_results": {"notes": ["The free electrons' plasma energy is 3.50 eV (3.9 across c and 2.6 along c). The plasmon is given for light polarised across c, where the crystal conducts best. That polarisation's ε₁ first rises through zero at 1.10 eV, but with an ε₂ of 26 that is too damped to count as a plasmon. The lowest zero that is sharp, or has little loss, is the plasmon at 15.85 eV.", "Up to 8 eV, the mean ε₂ of the transitions between bands has local peaks of 26 at 3.2 eV and 5.0 at 7.4 eV. For light polarised across c, the ε₂ of the transitions between bands is already over 1 at 0.3 eV, the lowest energy that is looked at, so no onset is given. A clear window, in which it stays under 1 just above the plasmon, is looked for only where the plasmon lies under 5 eV.", "The absorption of a small sphere of it in water has no strong, clear peak between 0.5 and 5 eV, but rises to 43 μm² per μm³ by 5 eV. The sphere's plasmon needs ε₁ near −3.5 and a small ε₂.", "From 0.40 eV to 0.71 eV, ε₁ is negative for one polarisation and positive for another, and that is the widest of several such stretches. But to count as hyperbolic it has to be larger in size than ε₂ in both, and no such range is 0.05 eV wide. Within that stretch it comes nearest at 0.56 eV, where ε is −45 + 62i across c and 15 + 75i along c."]}, "run_times": {"this_property": ["r²SCAN single point with independent-particle optics (10 atoms, 864 k-points, 432-point k-mesh for the optics, 166 bands, k·p interpolation between the k-points, spin-polarised): 90 s on 16 vCPUs (AMD EPYC)."]}}